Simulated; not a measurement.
{"film": "amorphous Sn–Zn oxide (Sn:Zn = 2:1)", "defect": "one added H", "series": "Added H atoms in amorphous Sn–Zn oxide (Sn:Zn = 2:1), from site to site", "method": "Plane-wave PAW DFT in our DFT code, at the one k-point (¼, ¼, ¼) and at the film's own fixed lattice. r²SCAN found the structures, with the middle of a smooth cutoff at 330 eV in the searches and then at 540 eV. HSE06, DD-PBE0 and HISS are single points at those structures, at 510 eV. DD-PBE0 has 1/ε∞ = 0.261 of exact exchange, by the film's calculated ε∞, and HISS is a double range-separated hybrid. An even number of electrons was relaxed without spin, and then tested for a lower magnetic state in r²SCAN, but in the hybrids only at saddles with a narrow gap. \"HSE06, relaxed\" is no single point, but has each structure converged again in HSE06. At each charge DFT relaxed starting structures about the site, and for a full shell that stayed there a learned potential proposed more. The lowest form at the site was taken, which needn't be the lowest in the cell. Where hops were searched, it then settled, step by step, into any lower minimum that it reaches with its electrons kept, either over less than 0.2 eV or, if that minimum is no hop away, by a way no higher than its lowest hop. Values are for the settled form unless they say otherwise. H was searched throughout one sphere, of radius 3.5 Å about an O, so its forms lie at different places. At +1 it's a hydroxyl. At −1 it was searched as H⁻ on metal, and separately as a hydroxyl beside two electrons that metals trap within 4.2 Å of the H, and a level takes the lower of those in each method unless it says otherwise. That second search mostly began by drawing two metals together as the O between them made way, or by making room for a lone pair on any Sn, Sb or Ge. It had no learned potential, hops or settling, so how fast its form arises is unknown, and charge 0 wasn't started from it. A formation energy has the Fermi level at the conduction edge, counts O from ½O₂ and H from ½H₂ at rest, and has Kumagai and Oba's correction for a charge's images. A level (q/q′) is the Fermi level at which those charges tie. Levels are counted from the same method's conduction edge in the perfect cell, with its atoms at rest, so a negative one is in the gap and a positive one in the band. That edge is at Γ, from a 2×2×2 mesh. Electrons that spread over more than a quarter of the atoms are the band's, and give no value. Atoms' shares and charges, lengths and harmonic wavenumbers are r²SCAN's. A free energy adds the ideal gas and three modes for each atom that comes or goes, and no other change in the film's vibrations or edges. To see whether the glass itself had relaxed, each full shell's form was undone, with any missing O put back in the best of up to 25 holes. A form one hop away wasn't, and may include such a gain. It's the end of one of the lowest few hops, and others may end lower. A metal counts as bonded to O and to H within 2.6 and 2.35 Å for Sn and 2.5 and 2.25 Å for Zn. A bond to O is broken or made if it passes that by 0.15 Å on both sides. Coordinates are in Å from the O, the vacant site, the H or the middle of two H.", "film's_making": "The film is modelled by 6 cubic and periodic cells of 152 atoms, with no surface and no hydrogen of their own. They're fully oxidised (Sn at +4, Zn at +2), so no cation dopes them, and they have no carriers. A learned potential cooled each from a melt, at 30 K/ps from 1,900 to 700 K, at no pressure. Its cations began mixed at random, and cells so small can't show whether they would separate. r²SCAN relaxed the cells to zero pressure, though a cube keeps a shear stress, mostly of 1 to 2 GPa, and aged them: it put a vacancy (neutral, and +2) or a proton at each O, or a hydride beside each metal atom, relaxed, undid that and relaxed again, and kept forms that were over 0.04 eV lower with no O–O or metal–metal bond. A wider search can still find lower ones. A sputtered or ALD film isn't made so, and its structure may differ.", "known_errors": "A random sample of defects was repeated, across some tens of amorphous oxides of In or Sn with various other cations. At the same structures, 34 r²SCAN levels differed in VASP by 0.03 eV, and 70 formation energies by 0.05 (root mean squares; 2 and 4% of the gap). From each method's conduction edge, 136 levels lay on average 0.53 eV higher in r²SCAN than in the RPA with G₀W₀'s edge, and 0.38 higher in HSE06 (20 and 14% of G₀W₀'s gap). DD-PBE0's and HISS's differed from the RPA's by 2 and 4% of it (root mean squares), though their gaps are 19 and 23% wider. None of those was a one-electron level, or that of a hydroxyl's own search. At 16 sites in ten oxides with other cations than In, Ga and Zn, about 50% more starts were added to r²SCAN's search for a hydroxyl at −1. Fourteen kept their energy within 0.05 eV. One came out 0.09 eV higher, and one 0.74 lower, which lowers its level by about a third of r²SCAN's gap. The following tests are of the same methods in amorphous In–Ga–Zn oxides. At 34 sites r²SCAN's search was repeated with twice the effort and another seed. Of their 60 forms, 49 kept their energy within 0.05 eV. Seven came out lower, by up to 0.4 eV (about 30% of r²SCAN's gap), and four higher, by up to 0.75. Forms in five compositions were relaxed again in cells eight times as large, in r²SCAN at the lower cutoff and with no new search. Some bare vacancies then gave their electrons to the band, and fell by 0.4 to 1.5 eV (30% of r²SCAN's gap or more), so the small cell can hold forms that a film wouldn't. They were all three neutral ones whose filled level lay within 0.3 eV of the conduction edge, three of 13 from there to 0.7, and seven of nine at +1 within 0.6, but none of 13 deeper forms. With electrons kept at the defect, 39 levels moved by 0.05 eV (root mean square; 4% of that gap), and 81 formation energies by 0.06, but 20 others, in which more than five atoms move over 0.5 Å, by 0.18 (15%). Those tests were made before the hydroxyl was searched at −1. With about twice the starts its energy stayed within 0.05 eV at 17 of 24 sites, fell at six, by up to 0.3 eV (about 25% of r²SCAN's gap), and rose at one, by 0.4. A site then also starts from the whole cell's other minima, which lowered about one in eight, by a median of 0.3 eV and up to 1.2. Others may be missed by as much. In cells eight times as large, 20 forms with two electrons trapped beside one H were relaxed again too. Five of the nine whose filled level lay over r²SCAN's conduction edge or within 0.3 eV of it gave them to the band, but none of 11 deeper ones. With their electrons kept, their levels moved by 0.05 eV (root mean square; 3% of r²SCAN's gap). With the hydroxyl, 13 r²SCAN levels differed in VASP by 0.02 eV (2% of the gap), and 11 lay on average 0.57 eV over the RPA's, HSE06's 0.36 over, DD-PBE0's 0.04 under and HISS's 0.06 over (19, 12, 1 and 2% of G₀W₀'s gap). The correction for images puts its whole charge at the H, which by a model of two point charges lowers its level by about 0.02 eV.", "lab_check": "Nothing that this method gives for defects in this film has been checked against measurements. Against six measured amorphous oxides with Sn or Mg, HSE06's gaps were on average 31% too narrow, and HISS's and DD-PBE0's 12 and 15% off (root mean squares). What follows is of the same method in oxides of In, Ga and Zn alone. We found no measured thermodynamic level or formation energy of this defect in an amorphous film, so those and their trends with composition are unchecked. r²SCAN and HSE06 make H a shallow donor in crystalline ZnO, In₂O₃ and β-Ga₂O₃, as H or muonium is observed to be, while DD-PBE0 and HISS put its (+1/−1) level 0.3 eV under β-Ga₂O₃'s conduction edge. In dense amorphous InGaZnO₄ each method makes the lowest H⁺ stabler than the lowest H⁻ up to the conduction edge, in all eight cells, and in HSE06 no neutral atom was stable at any of 58 sites, as measured carriers and muons imply. A hydroxyl beside two trapped electrons, which was searched after that check, is stabler than the cell's lowest H⁺ at the edge in one of them in DD-PBE0 and HISS, and in none in r²SCAN or HSE06. With no bar set, H⁻'s filled level there (at the 50 or so sites where it stood out from the valence band) was on average 27% shallower in HSE06 than a measured state that grows with H but may be OH's, and 3 to 6% deeper in HISS and DD-PBE0. Five of hydrogen's harmonic wavenumbers in crystalline ZnO and In₂O₃ were 5.3% from measured ones in r²SCAN (root mean square, with the stretches' anharmonicity taken out), which just misses our bar of 5%. HSE06's gap of amorphous InGaZnO₄ is 21% under measured ones, and DD-PBE0's and HISS's are 8 to 9% over.", "cell": {"atoms": "Sn38 Zn19 O95", "side_Å": 12.49, "film's_density_g/cm³": 6.33}, "site": "cell 1, site 100, an O that was chosen at random, apart from its cell's others", "cell's_gap_eV": {"r²SCAN": 1.25, "HSE06": 2.35, "DD-PBE0": 3.16, "HISS": 3.3, "HSE06, relaxed": 2.45}, "calculated_static_permittivity_in_the_correction": 14.4, "charges": [{"charge": "+1", "starting_structures": "57, of which 8 went to another place or bonding", "hydrogen_is": "a hydroxyl", "hydrogen": [{"nearest_O_Å": 0.97, "next_O_Å": 2.26, "between_those_O_Å": 2.67, "nearest_O's_metals": "Zn at 2.07 Å (4 O), Sn at 2.15 Å (6 O), Zn at 2.22 Å (5 O)", "Bader_charge_e": 0.58}], "from_the_chosen_site_Å": 2.28, "film's_change": {"furthest_move": "Zn by 0.26 Å"}, "atoms_within_3.5_Å_xyz": "H 0.00 0.00 0.00; O -0.66 0.06 -0.70; O -1.19 0.30 1.90; O 2.02 0.11 -1.04; O 1.74 -0.20 1.48; Zn -2.19 -0.67 0.49; Sn 0.58 0.23 -2.45; Zn -1.00 2.26 -0.60; Zn 2.04 -1.67 -0.08; O 0.81 2.73 -0.17; Sn 2.38 1.54 0.40; Sn 0.31 -0.70 2.86; O 0.64 -2.80 -0.85; O 0.56 -2.48 1.86; O -1.03 1.98 -2.56", "H's_wavenumbers_cm⁻¹": [3648, 1031, 720], "formation_energy_eV": {"r²SCAN": -0.95, "HSE06": -0.82, "DD-PBE0": -0.48, "HISS": -0.47, "HSE06, relaxed": -0.76}, "of_which_the_images'_correction_in_r²SCAN_eV": 0.11, "a_lower_form_one_hop_away": {"hop": "the proton moves to another O", "barrier_in_r²SCAN_eV": 0.97, "formation_energy_eV": {"r²SCAN": -1.31, "HSE06": -1.15, "DD-PBE0": -0.8, "HISS": -0.76, "HSE06, relaxed": -1.09}}, "to_add_for_a_free_energy_eV": {"for its H, against 0.05 bar of H₂": {"100 °C": 0.45, "250 °C": 0.57}}}, {"charge": "0", "searched_without": "any start from the hydroxyl beside trapped electrons, which with one electron may be a form too, and the lowest", "starting_structures": "2, of which 2 gave electrons to the conduction band", "no_form": "r²SCAN found none here, and the hybrids weren't tried."}, {"charge": "−1", "searched_as": "H⁻ on metal", "starting_structures": "45, of which 7 went to another place or bonding and 12 gave electrons to the conduction band", "hydrogen_is": "H on metal", "hydrogen": [{"nearest_O_Å": 2.446, "its_metals": "Zn at 1.75 Å (3 O), Sn at 1.85 Å (5 O)", "Bader_charge_e": -0.44}], "from_the_chosen_site_Å": 2.56, "film's_change": {"furthest_move": "Zn by 0.76 Å", "move_over_0.5_Å": "1 Zn and 2 O", "bonds_broken": "1 Zn–O"}, "atoms_within_3.5_Å_xyz": "H 0.00 0.00 0.00; Zn -1.05 -1.21 -0.72; Sn 1.35 1.23 0.30; O -0.37 2.02 1.33; O -0.10 -1.02 -2.33; O 2.62 -0.22 -0.36; O 1.48 0.49 2.23; O 1.22 1.93 -1.67; Zn 1.74 -1.18 -1.92; O -0.91 -2.85 0.34; O -2.82 -1.22 0.22; O -1.95 2.10 -1.52; Sn -0.14 1.29 3.22; O -1.36 -0.36 3.20", "H's_wavenumbers_cm⁻¹": [1628, 816, 626], "highest_filled_Kohn–Sham_level_with_over_8%_on_H,_where_near_or_over_the_valence_edge_eV": {"r²SCAN": -0.75, "HSE06": -1.72, "DD-PBE0": -2.51, "HISS": -2.56, "HSE06, relaxed": -1.82}, "formation_energy_eV": {"r²SCAN": 1.48, "HSE06": 1.34, "DD-PBE0": 0.98, "HISS": 0.86, "HSE06, relaxed": 1.28}, "of_which_the_images'_correction_in_r²SCAN_eV": 0.11, "to_add_for_a_free_energy_eV": {"for its H, against 0.05 bar of H₂": {"100 °C": 0.3}}}, {"charge": "−1", "searched_as": "a hydroxyl beside two trapped electrons", "starting_structures": "123, of which 73 gave electrons to the conduction band, 15 went to another place or bonding and 3 trapped their charge elsewhere in the film", "hydrogen_is": "a hydroxyl", "hydrogen": [{"nearest_O_Å": 0.994, "next_O_Å": 1.77, "between_those_O_Å": 2.69, "nearest_O's_metals": "Zn at 1.98 Å (4 O), Sn at 2.05 Å (5 O)", "Bader_charge_e": 0.63}], "trapped_electrons": {"of_the_highest_filled_level": "Sn with 4 O has 30% (and gains 1.06 e)"}, "from_the_chosen_site_Å": 3.13, "film's_change": {"furthest_move": "Sn by 2.66 Å", "move_over_0.5_Å": "1 Sn and 3 O", "bonds_broken": "3 Sn–O", "bonds_made": "2 Sn–O and 2 Zn–O"}, "atoms_within_3.5_Å_xyz": "H 0.00 0.00 0.00; O -0.95 0.26 -0.12; O 1.69 0.42 0.35; Zn -0.98 2.06 -0.95; Sn -2.19 -0.99 0.94; O -0.86 -2.43 0.22; O 1.20 -0.01 -2.49; Sn 1.31 2.11 1.45; O -0.04 1.23 2.74; O 1.09 -1.53 2.43; Zn 2.58 0.91 -1.38; O -0.20 3.14 0.52; Sn -1.01 -0.12 -3.04; O 2.57 -2.19 0.39; Sn 2.94 -0.64 1.68", "H's_wavenumbers_cm⁻¹": [3191, 1179, 786], "trapped_electrons'_Kohn–Sham_level_eV": {"r²SCAN": -0.95, "HSE06": -1.67, "DD-PBE0": -2.43, "HISS": -2.32, "HSE06, relaxed": -1.74}, "formation_energy_eV": {"r²SCAN": 0.68, "HSE06": 0.45, "DD-PBE0": 0.11, "HISS": 0.21, "HSE06, relaxed": 0.39}, "of_which_the_images'_correction_in_r²SCAN_eV": 0.09, "to_add_for_a_free_energy_eV": {"for its H, against 0.05 bar of H₂": {"100 °C": 0.44}}, "relaxed_at_+1,_in_r²SCAN_at_the_lower_cutoff": {"over_the_form_given_at_+1_eV": 3.06, "film's_furthest_atom_from_its_first_place_Å": 2.94}}], "level_(+1/−1)_from_the_conduction_edge_eV": {"r²SCAN": 0.82, "HSE06": 0.64, "DD-PBE0": 0.3, "HISS": 0.34, "HSE06, relaxed": 0.58}, "that_level_with_each_form_at_−1_eV": {"searched as H⁻ on metal": {"r²SCAN": 1.22, "HSE06": 1.08, "DD-PBE0": 0.73, "HISS": 0.67, "HSE06, relaxed": 1.02}, "searched as a hydroxyl beside two trapped electrons": {"r²SCAN": 0.82, "HSE06": 0.64, "DD-PBE0": 0.3, "HISS": 0.34, "HSE06, relaxed": 0.58}}, "that_level_with_the_lower_forms_one_hop_away_eV": {"r²SCAN": 1.0, "HSE06": 0.8, "DD-PBE0": 0.46, "HISS": 0.49, "HSE06, relaxed": 0.74}, "stable_charge_at_the_conduction_edge,_before_any_hop": {"r²SCAN": "+1", "HSE06": "+1", "DD-PBE0": "+1", "HISS": "+1", "HSE06, relaxed": "+1"}, "those_methods_agree_on_it": true, "notes": ["In the second form at −1, the film doesn't go back once the defect is undone, but in r²SCAN stays 2.70 eV over where it began."], "note_on_the_runs": "A run of rough relaxations has up to four, with the time of all and the steps of the longest.", "run_times": ["rough r²SCAN relaxations of a search, in our DFT code, 66 runs (152 to 153 atoms): 59 to 2,499 s each on 4 vCPUs (AMD EPYC, Intel Xeon).", "relaxations with a learned potential, and not DFT, 2 runs (153 atoms): 3 to 6 s each on one shared H100.", "r²SCAN relaxation and single point, in our DFT code, 5 runs (152 to 153 atoms): 269 to 574 s each on 8 vCPUs (Intel Xeon).", "single points in HSE06, DD-PBE0, HISS, with the search for lower states, in our DFT code, 4 runs (152 to 153 atoms): 35 to 57 s each on one H100.", "HSE06 relaxation and single point, in our DFT code, 4 runs (152 to 153 atoms): 26 to 38 s each on one H100.", "r²SCAN force constants by finite differences, in our DFT code, 3 runs (153 atoms): 540 to 897 s each on 8 vCPUs (Intel Xeon).", "the molecule H₂ in each method, in our DFT code (2 atoms): 115 s on 8 vCPUs (AMD EPYC 9755).", "single points in r²SCAN, HSE06, DD-PBE0, HISS, with the search for lower states, in our DFT code (152 atoms): 108 s on one H100.", "single points in HSE06, with the search for lower states, in our DFT code (152 atoms): 40 s on one H100."]}